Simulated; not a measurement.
{"formula": "C2H2O4Pb", "space_group": "P2_12_12_1", "property": "refractive index and optical absorption", "method": {"name": "r²SCAN+rVV10 by independent particles, moved to HSE06's gap, without excitons, local fields, phonons or spin–orbit coupling", "program": "dft", "known_error": "In our tests on 54 crystals with direct gaps over 1.2 eV, it missed the refractive index measured below the gap by 3% on average, while Abbe numbers were about a quarter too high, and absorption near the edge was often only half the measured."}, "notes": ["If p, d or f levels of Pb form a band edge, spin–orbit coupling mixes them, which can brighten a weak or forbidden transition, though not one that parity forbids, and can shrink the spread between polarisations.", "The onsets share the error of HSE06's gap. In our tests on 56 compounds of Tl, Pb or Bi, HSE06 without spin–orbit coupling missed the measured gap by 0.5 eV on average, and was usually too wide.", "Coordinates of k are in the reciprocal axes of the conventional cell.", "The remaining notes are on the crystal's structure and ground state.", "The gap in r²SCAN+rVV10 is typically 20 to 30% too narrow, by our tests.", "With spin–orbit coupling a gap in r²SCAN+rVV10 is usually too narrow, so it needn't be nearer the real one than the gap without."], "caution": "Some of these results are doubtful; see the notes after them.", "values": {"refractive_index_at_long_wavelengths": 1.83, "electronic_permittivity": 3.35, "refractive_index_at_589_nm": 1.86, "refractive_index_at_589_nm_by_polarisation": {"along a": 1.89, "along b": 1.84, "along c": 1.86}, "birefringence_at_long_wavelengths": 0.043, "birefringence_at_589_nm": 0.047, "abbe_number": 35, "onset_of_direct_absorption_at_1_per_μm_eV": 5.39, "onset_above_band_gap_eV": 0.18, "onset_of_direct_absorption_at_10_per_μm_eV": 5.62, "direct_absorption_at_589_nm_per_μm": 0, "efficiency_of_an_ideal_solar_cell_0.5_μm_thick_by_direct_absorption_percent": 0.0}, "structure": {"cell": {"a": 6.413, "b": 7.418, "c": 8.629}, "sites": [["Pb", "4a", 0.07, 0.2355, 0.3336], ["H", "4a", -0.0238, 0.0161, 0.7852], ["H", "4a", 0.2479, 0.8092, 0.4866], ["C", "4a", 0.0687, 0.1009, 0.7065], ["C", "4a", 0.2528, 0.6603, 0.4879], ["O", "4a", 0.019, 0.7325, 0.8578], ["O", "4a", 0.1494, 0.579, 0.3864], ["O", "4a", 0.1397, 0.4137, 0.0924], ["O", "4a", 0.243, 0.944, 0.1859]], "relaxed_in": "r²SCAN+rVV10", "starting_structure": "a measured one from the Crystallography Open Database"}, "ground_state": {"method": "r²SCAN+rVV10", "program": "dft", "energy_above_hull_meV_per_atom": 133, "magnetic_order": "none"}, "notes_on_the_results": {"notes": ["Every transition is moved up by 1.08 eV, which makes the least direct gap 5.23 eV, as in HSE06. That is also its band gap, to within 0.02 eV.", "The transition across r²SCAN+rVV10's least direct gap, at a point near k = (0, 0, 0.17), is forbidden or nearly so: its Kane energy 2|p|²/m is under 0.01 eV. The first transition at that point whose mean Kane energy is 1 eV or more lies 0.87 eV higher.", "Some polarisation reaches 1 per μm at 5.38 eV, and at 5.51 eV all of them do, a spread of 0.13 eV. By axis, it is first reached at 5.39 eV along a, 5.51 eV along b and 5.38 eV along c.", "Up to 12 eV, the mean ε₂, smoothed by 0.1 eV, has a peak of 6.3 at 7.8 eV.", "Spin–orbit coupling, which is left out, narrows the least direct gap by 0.50 eV, and may move the onsets by as much."]}, "run_times": {"this_property": ["HSE06 single point with band energies (36 atoms, 3×3×3 k-mesh, bands at 10 k-points): 1.8 min on 16 vCPUs (Intel Xeon).", "r²SCAN+rVV10 single point with independent-particle optics (36 atoms, 48 k-points, 24-point k-mesh for the optics, 191 bands, k·p interpolation between the k-points): 30 s on 16 vCPUs (AMD EPYC).", "r²SCAN+rVV10 single point with independent-particle optics (36 atoms, 48 k-points, 1 k-point for the optics, 58 empty bands): 28 s on 16 vCPUs (AMD EPYC).", "Together these used 45 vCPU-minutes."]}}